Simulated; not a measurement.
{"material": "ScAg₄ on 3C-SiC(001)", "family": "contacts to silicon carbide", "design": {"semiconductor": "3C-SiC", "face": "(001)", "contact": "ScAg4"}, "name": "ScAg₄ on 3C-SiC(001)", "semiconductor": "3C-SiC", "semiconductor_face": "(001)", "contact": "ScAg4", "contact_structure": "relaxed from COD 2105374", "contact_space_group": "I4/m", "spin": "none, so any magnetic order is left out", "terminating_element": null, "segregated_element": null, "method": "Periodic cells of alternating semiconductor and contact, each with two interfaces and its own orientation of the contact, which takes the strain. The learned potential PET-MAD chose each cell's endings and arrangement. Our DFT code then relaxed all but the semiconductor's middle in r²SCAN (PAW, 480 eV). A barrier joins r²SCAN's Fermi level to the bulk's HSE06 band edges through the electrostatic potential in that middle, with spin–orbit coupling in the valence edge. It and the interface energy are means of the cell's two interfaces. The interface energy is against the bulk semiconductor and the strained contact, whose strain energy is the learned potential's, at the chemical potentials given, which are in the middle of any range that is left free, and against the pure element for any added atoms. That with no reservoir has each cell at the potentials that favour it least, of those that the two crystals allow. A relaxation has settled once its forces are under 0.12 eV/Å and the next step promises under 0.03 eV, or once they are under 0.35 eV/Å and two steps have gained under 0.03 eV.", "check_against_measurements": {"summary": "This method failed its comparison with measurements on such contacts. Against 8 published barriers of cleanly laid or reacted contacts on bare 6H-SiC, it was 0.39 eV off (root mean square), and 0.18 eV too high on average. Seven more, on oxygen-covered 3C-SiC, were 0.71 eV too low. Over all 15, the difference between two contacts was 0.51 eV off, which is worse than the 0.41 eV of predicting none, and had the right sign in only 12 of 23 pairs that differ by 0.2 eV or more. Most compounds, and interface energies, are unchecked. The calculated gaps are 0.11 to 0.14 eV under the measured ones in Hara's thesis (Kyoto University). So these values are this method's, and aren't known to be a real contact's.", "properties": {}}, "notes": ["every interface is clean and at 0 K; the search lets the outer 3 to 4 Å of each crystal mix, which for a reactive metal can take up most or all of the contact, as that may be only 11 Å thick", "the search is short and can miss the lowest arrangement, and the barriers have no image lowering or band bending", "the k-mesh is shifted to leave out the zone's centre, so states at a band's very edge aren't sampled; a negative barrier means that the Fermi level lies in the band, and its size is rough", "VASP supplied the band edges' small steps from the k-mesh to the true extrema, and the spin–orbit shift"], "electron_barrier_eV": 0.4, "hole_barrier_eV": 1.82, "hse06_band_gap_eV": 2.22, "interface_energy_J_per_m2": 1.61, "interface_energy_with_no_reservoir_J_per_m2": 2.04, "values_are": "means over the cells", "cells_without_a_result": 0, "barrier_standard_error_eV": 0.14, "barrier_standard_error_is": "from the 0.27 eV by which such a contact's cells usually scatter", "chemical_potentials_against_the_elements_eV": {"Si": -0.36, "C": -0.36, "Sc": -0.49, "Ag": -0.12}, "cells": [{"contact_face": "(001)", "contact_strains_percent": [4.3, 4.2], "area_angstrom2": 47.4, "formula": "C50Ag27Sc9Si54", "electron_barrier_eV": 0.63, "hole_barrier_eV": 1.59, "interface_energy_J_per_m2": 1.57, "rough_electron_barriers_at_the_semiconductors_upper_and_lower_faces_from_the_field_in_its_middle_eV": [0.26, 1.01], "k_mesh": [4, 4, 1], "largest_force_eV_per_angstrom": 0.067, "relaxation_settled": true, "thickest_mixed_layer_angstrom": 0.0, "contact_atoms": 36, "contact_atoms_over_3.6_angstrom_from_the_semiconductors": 25, "structure_from_the_learned_potential": {"lattice_angstrom": [[3.079, 6.157, 0.0], [-6.157, 3.079, 0.0], [0.3, 0.385, 37.877]], "species": ["Ag", "Ag", "Sc", "Ag", "Ag", "Ag", "Ag", "Ag", "Ag", "Sc", "Sc", "Si", "Si", "Si", "Si", "C", "C", "C", "C", "C", "Si", "Si", "Si", "Si", "Si", "C", "C", "C", "C", "C", "Si", "Si", "Si", "Si", "Si", "C", "C", "C", "C", "C", "Si", "Si", "Si", "Si", "Si", "C", "C", "C", "C", "C", "Si", "Si", "Si", "Si", "Si", "C", "C", "C", "C", "C", "Si", "Si", "Si", "Si", "Si", "C", "C", "C", "C", "C", "Si", "Si", "Si", "Si", "Si", "C", "C", "C", "C", "C", "Si", "Si", "Si", "Si", "Si", "C", "C", "C", "C", "C", "Si", "Si", "Si", "Si", "Si", "C", "C", "C", "C", "C", "Si", "Si", "Si", "Si", "Si", "C", "C", "C", "C", "C", "Si", "Si", "Si", "Si", "Si", "Sc", "Ag", "Sc", "Ag", "Ag", "Ag", "Ag", "Ag", "Ag", "Sc", "Ag", "Ag", "Ag", "Ag", "Sc", "Ag", "Ag", "Ag", "Ag", "Sc", "Ag", "Ag", "Ag", "Ag", "Sc"], "cartesian_positions_angstrom": [[-0.612, 7.962, -16.769], [0.609, 1.284, -16.772], [-3.078, 6.161, -16.752], [1.254, 5.531, -16.74], [-1.253, 3.717, -16.746], [-2.702, 8.41, -14.845], [-3.452, 3.917, -14.848], [0.87, 3.392, -14.799], [-0.88, 5.85, -14.798], [-1.542, 1.542, -14.627], [-3.081, 6.165, -12.934], [0.222, 6.163, -12.516], [-0.225, 3.083, -12.513], [-2.777, 3.102, -12.494], [2.776, 6.149, -12.493], [0.009, 1.546, -11.446], [-0.008, 7.702, -11.448], [-0.001, 4.624, -11.44], [-3.052, 4.599, -11.432], [-3.108, 7.728, -11.432], [-1.568, 7.717, -10.385], [-4.589, 4.608, -10.382], [-1.548, 4.646, -10.35], [1.546, 4.602, -10.35], [-1.539, 1.546, -10.328], [-4.616, 6.144, -9.267], [-1.543, 6.182, -9.268], [-4.619, 3.083, -9.266], [1.529, 6.154, -9.254], [-1.531, 3.092, -9.253], [-3.081, 3.085, -8.174], [-3.079, 6.161, -8.173], [-3.078, 9.238, -8.174], [0.006, 3.078, -8.17], [-0.008, 6.166, -8.17], [-0.0, 4.622, -7.081], [-3.078, 4.623, -7.08], [-3.081, 7.7, -7.08], [-0.0, 1.54, -7.078], [-3.081, 1.546, -7.079], [-1.541, 1.542, -5.991], [1.538, 4.621, -5.99], [-4.617, 4.62, -5.99], [-1.539, 4.619, -5.991], [-1.541, 7.699, -5.99], [-4.618, 3.08, -4.899], [1.539, 3.08, -4.9], [1.539, 6.16, -4.899], [-1.539, 3.08, -4.899], [-1.539, 6.159, -4.9], [0.0, 6.157, -3.81], [-3.079, 3.079, -3.81], [-3.079, 6.157, -3.81], [0.0, 0.0, -3.81], [0.0, 3.079, -3.81], [-3.079, 1.539, -2.721], [-3.079, 4.618, -2.721], [-3.079, 7.696, -2.721], [0.0, 1.539, -2.721], [0.0, 4.618, -2.721], [1.539, 4.618, -1.633], [-1.539, 1.539, -1.633], [-1.539, 4.618, -1.633], [-1.539, 7.696, -1.633], [-4.618, 4.618, -1.633], [1.539, 6.157, -0.544], [-1.539, 3.079, -0.544], [-1.539, 6.157, -0.544], [-4.618, 3.079, -0.544], [1.539, 3.079, -0.544], [-3.079, 6.157, 0.544], [0.0, 0.0, 0.544], [0.0, 3.079, 0.544], [0.0, 6.157, 0.544], [-3.079, 3.079, 0.544], [-3.079, 7.696, 1.633], [0.0, 1.539, 1.633], [0.0, 4.618, 1.633], [-3.079, 1.539, 1.633], [-3.079, 4.618, 1.633], [-1.539, 4.618, 2.721], [-1.539, 7.696, 2.721], [-4.618, 4.618, 2.721], [1.539, 4.618, 2.721], [-1.539, 1.539, 2.721], [-1.539, 6.157, 3.81], [-4.618, 3.079, 3.81], [1.539, 3.079, 3.81], [1.539, 6.157, 3.81], [-1.539, 3.079, 3.81], [0.004, 3.078, 4.899], [-0.002, 6.148, 4.895], [-3.081, 3.082, 4.9], [-3.079, 6.158, 4.897], [0.003, -0.006, 4.899], [-0.023, 7.686, 5.978], [0.021, 1.536, 5.988], [-3.066, 4.631, 6.0], [-3.094, 7.688, 6.001], [0.006, 4.613, 6.003], [-1.548, 1.53, 7.025], [-1.561, 7.696, 7.083], [-1.525, 4.628, 7.092], [-4.592, 4.614, 7.094], [1.533, 4.604, 7.104], [-1.554, 3.065, 8.089], [1.53, 6.152, 8.143], [-4.614, 3.073, 8.171], [-1.534, 6.17, 8.21], [-4.586, 6.153, 8.247], [-0.068, 2.757, 9.174], [-0.014, 0.228, 9.22], [-3.052, 2.898, 9.232], [0.031, 6.466, 9.252], [-3.013, 6.105, 9.357], [1.292, 4.276, 10.898], [-3.078, 4.423, 11.275], [-1.349, 1.798, 11.364], [-2.382, 8.69, 11.521], [-0.721, 6.254, 11.642], [-5.203, 4.802, 13.281], [-0.91, 4.024, 13.308], [-3.406, 2.316, 13.415], [1.556, 5.859, 13.438], [-2.824, 6.5, 13.488], [-0.613, 6.236, 15.309], [-2.46, 8.747, 15.335], [-3.078, 4.37, 15.358], [1.174, 3.757, 15.352], [-1.219, 1.935, 15.314], [-5.23, 4.718, 17.276], [-0.954, 4.097, 17.272], [1.546, 5.928, 17.25], [-3.4, 2.208, 17.262], [-2.776, 6.555, 17.266], [-0.607, 6.234, 19.194], [-2.475, 8.722, 19.2], [-3.086, 4.374, 19.2], [1.208, 3.79, 19.192], [-1.24, 1.928, 19.196]]}, "structure_relaxed_in_r2scan": {"lattice_angstrom": [[3.079, 6.157, 0.0], [-6.157, 3.079, 0.0], [0.309, 0.391, 37.798]], "species": ["Ag", "Ag", "Sc", "Ag", "Ag", "Ag", "Ag", "Ag", "Ag", "Sc", "Sc", "Si", "Si", "Si", "Si", "C", "C", "C", "C", "C", "Si", "Si", "Si", "Si", "Si", "C", "C", "C", "C", "C", "Si", "Si", "Si", "Si", "Si", "C", "C", "C", "C", "C", "Si", "Si", "Si", "Si", "Si", "C", "C", "C", "C", "C", "Si", "Si", "Si", "Si", "Si", "C", "C", "C", "C", "C", "Si", "Si", "Si", "Si", "Si", "C", "C", "C", "C", "C", "Si", "Si", "Si", "Si", "Si", "C", "C", "C", "C", "C", "Si", "Si", "Si", "Si", "Si", "C", "C", "C", "C", "C", "Si", "Si", "Si", "Si", "Si", "C", "C", "C", "C", "C", "Si", "Si", "Si", "Si", "Si", "C", "C", "C", "C", "C", "Si", "Si", "Si", "Si", "Si", "Sc", "Ag", "Sc", "Ag", "Ag", "Ag", "Ag", "Ag", "Ag", "Sc", "Ag", "Ag", "Ag", "Ag", "Sc", "Ag", "Ag", "Ag", "Ag", "Sc", "Ag", "Ag", "Ag", "Ag", "Sc"], "cartesian_positions_angstrom": [[-0.624, 7.964, -16.755], [0.614, 1.279, -16.756], [-3.083, 6.158, -16.759], [1.248, 5.52, -16.711], [-1.254, 3.727, -16.716], [-2.73, 8.427, -14.844], [-3.435, 3.893, -14.842], [0.869, 3.368, -14.798], [-0.878, 5.873, -14.795], [-1.542, 1.544, -14.611], [-3.083, 6.16, -12.909], [0.205, 6.177, -12.51], [-0.204, 3.064, -12.509], [-2.792, 3.078, -12.5], [2.79, 6.164, -12.499], [0.016, 1.538, -11.434], [-0.014, 7.703, -11.434], [0.0, 4.621, -11.441], [-3.045, 4.579, -11.428], [-3.112, 7.742, -11.428], [-1.57, 7.717, -10.374], [-4.587, 4.602, -10.373], [-1.544, 4.646, -10.347], [1.544, 4.595, -10.347], [-1.539, 1.542, -10.322], [-4.613, 6.14, -9.261], [-1.544, 6.179, -9.262], [-4.618, 3.081, -9.257], [1.528, 6.15, -9.25], [-1.527, 3.09, -9.25], [-3.078, 3.082, -8.171], [-3.079, 6.159, -8.171], [-3.078, 9.235, -8.171], [0.007, 3.076, -8.168], [-0.007, 6.164, -8.168], [-0.0, 4.62, -7.078], [-3.077, 4.62, -7.076], [-3.079, 7.697, -7.076], [0.0, 1.538, -7.075], [-3.078, 1.544, -7.075], [-1.539, 1.54, -5.989], [1.539, 4.62, -5.991], [-4.617, 4.618, -5.99], [-1.539, 4.618, -5.99], [-1.539, 7.698, -5.99], [-4.618, 3.08, -4.896], [1.539, 3.079, -4.896], [1.539, 6.158, -4.895], [-1.539, 3.079, -4.895], [-1.539, 6.158, -4.896], [0.0, 6.157, -3.81], [-3.079, 3.079, -3.81], [-3.079, 6.157, -3.81], [0.0, 0.0, -3.81], [0.0, 3.079, -3.81], [-3.079, 1.539, -2.721], [-3.079, 4.618, -2.721], [-3.079, 7.696, -2.721], [0.0, 1.539, -2.721], [0.0, 4.618, -2.721], [1.539, 4.618, -1.633], [-1.539, 1.539, -1.633], [-1.539, 4.618, -1.633], [-1.539, 7.696, -1.633], [-4.618, 4.618, -1.633], [1.539, 6.157, -0.544], [-1.539, 3.079, -0.544], [-1.539, 6.157, -0.544], [-4.618, 3.079, -0.544], [1.539, 3.079, -0.544], [-3.079, 6.157, 0.544], [0.0, 0.0, 0.544], [0.0, 3.079, 0.544], [0.0, 6.157, 0.544], [-3.079, 3.079, 0.544], [-3.079, 7.696, 1.633], [0.0, 1.539, 1.633], [0.0, 4.618, 1.633], [-3.079, 1.539, 1.633], [-3.079, 4.618, 1.633], [-1.539, 4.618, 2.721], [-1.539, 7.696, 2.721], [-4.618, 4.618, 2.721], [1.539, 4.618, 2.721], [-1.539, 1.539, 2.721], [-1.539, 6.157, 3.81], [-4.618, 3.079, 3.81], [1.539, 3.079, 3.81], [1.539, 6.157, 3.81], [-1.539, 3.079, 3.81], [0.004, 3.08, 4.898], [-0.003, 6.153, 4.894], [-3.082, 3.083, 4.9], [-3.081, 6.159, 4.898], [0.004, -0.005, 4.898], [-0.029, 7.689, 5.979], [0.023, 1.537, 5.984], [-3.068, 4.632, 5.998], [-3.093, 7.689, 5.997], [0.006, 4.62, 5.995], [-1.548, 1.534, 7.015], [-1.57, 7.699, 7.091], [-1.522, 4.631, 7.086], [-4.592, 4.608, 7.097], [1.533, 4.609, 7.1], [-1.551, 3.07, 8.069], [1.534, 6.158, 8.134], [-4.621, 3.072, 8.185], [-1.534, 6.175, 8.222], [-4.598, 6.153, 8.243], [-0.087, 2.778, 9.19], [-0.033, 0.231, 9.243], [-3.033, 2.89, 9.238], [0.045, 6.472, 9.268], [-3.028, 6.053, 9.359], [1.27, 4.26, 10.962], [-3.087, 4.403, 11.276], [-1.329, 1.804, 11.39], [-2.413, 8.695, 11.531], [-0.669, 6.277, 11.665], [-5.197, 4.797, 13.274], [-0.912, 4.036, 13.306], [-3.421, 2.327, 13.396], [1.565, 5.847, 13.472], [-2.813, 6.485, 13.479], [-0.605, 6.233, 15.298], [-2.45, 8.751, 15.341], [-3.082, 4.361, 15.356], [1.181, 3.757, 15.348], [-1.221, 1.942, 15.317], [-5.226, 4.733, 17.252], [-0.947, 4.098, 17.244], [1.552, 5.929, 17.222], [-3.392, 2.205, 17.234], [-2.768, 6.559, 17.243], [-0.589, 6.232, 19.143], [-2.463, 8.732, 19.146], [-3.085, 4.37, 19.15], [1.209, 3.8, 19.144], [-1.237, 1.933, 19.152]]}}, {"contact_face": "(100)", "contact_strains_percent": [0.9, -6.8], "area_angstrom2": 75.8, "formula": "C72Ag49Sc17Si80", "electron_barrier_eV": 0.14, "hole_barrier_eV": 2.08, "interface_energy_J_per_m2": 1.58, "rough_electron_barriers_at_the_semiconductors_upper_and_lower_faces_from_the_field_in_its_middle_eV": [0.26, 0.03], "k_mesh": [4, 2, 1], "largest_force_eV_per_angstrom": 0.05, "relaxation_settled": true, "thickest_mixed_layer_angstrom": 0.0, "contact_atoms": 66, "contact_atoms_over_3.6_angstrom_from_the_semiconductors": 49, "structure_from_the_learned_potential": {"lattice_angstrom": [[6.157, 0.0, 0.0], [0.0, 12.314, 0.0], [-1.355, -1.555, 37.302]], "species": ["Ag", "Ag", "Ag", "Ag", "Ag", "Ag", "Ag", "Ag", "Ag", "Ag", "Ag", "Sc", "Ag", "Sc", "Sc", "Sc", "Si", "Si", "Si", "Si", "Si", "Si", "Si", "Si", "C", "C", "C", "C", "C", "C", "C", "C", "Si", "Si", "Si", "Si", "Si", "Si", "Si", "Si", "C", "C", "C", "C", "C", "C", "C", "C", "Si", "Si", "Si", "Si", "Si", "Si", "Si", "Si", "C", "C", "C", "C", "C", "C", "C", "C", "Si", "Si", "Si", "Si", "Si", "Si", "Si", "Si", "C", "C", "C", "C", "C", "C", "C", "C", "Si", "Si", "Si", "Si", "Si", "Si", "Si", "Si", "C", "C", "C", "C", "C", "C", "C", "C", "Si", "Si", "Si", "Si", "Si", "Si", "Si", "Si", "C", "C", "C", "C", "C", "C", "C", "C", "Si", "Si", "Si", "Si", "Si", "Si", "Si", "Si", "C", "C", "C", "C", "C", "C", "C", "C", "Si", "Si", "Si", "Si", "Si", "Si", "Si", "Si", "C", "C", "C", "C", "C", "C", "C", "C", "Si", "Si", "Si", "Si", "Si", "Si", "Si", "Si", "C", "C", "C", "C", "C", "C", "C", "C", "Si", "Si", "Si", "Si", "Si", "Si", "Si", "Si", "Sc", "Sc", "Ag", "Ag", "Sc", "Sc", "Ag", "Ag", "Ag", "Ag", "Ag", "Ag", "Ag", "Ag", "Ag", "Ag", "Ag", "Sc", "Sc", "Sc", "Ag", "Ag", "Ag", "Ag", "Ag", "Ag", "Ag", "Ag", "Ag", "Ag", "Ag", "Ag", "Sc", "Sc", "Sc", "Ag", "Ag", "Ag", "Ag", "Ag", "Ag", "Ag", "Ag", "Ag", "Ag", "Ag", "Ag", "Sc", "Sc", "Sc"], "cartesian_positions_angstrom": [[1.314, 3.089, -14.881], [1.31, 11.337, -14.751], [1.308, 7.154, -14.748], [3.018, 9.246, -14.499], [3.114, 1.079, -14.235], [3.11, 5.096, -14.233], [4.965, 3.09, -13.652], [4.895, 7.222, -13.609], [4.901, 11.269, -13.607], [0.555, 1.094, -12.814], [0.547, 5.091, -12.809], [0.588, 9.236, -12.523], [3.65, 9.245, -11.927], [2.91, 3.084, -11.744], [3.031, 12.221, -11.582], [3.037, 6.259, -11.574], [4.897, 4.616, -10.402], [4.895, 1.551, -10.401], [1.156, 4.654, -10.344], [1.154, 1.512, -10.344], [4.989, 7.798, -10.301], [4.987, 10.683, -10.296], [1.255, 10.666, -10.256], [1.259, 7.814, -10.259], [4.616, 6.19, -9.332], [4.615, 12.292, -9.33], [1.515, 3.083, -9.32], [1.535, 12.291, -9.295], [1.536, 6.191, -9.296], [4.611, 3.083, -9.301], [4.668, 9.239, -9.135], [1.533, 9.24, -9.1], [3.067, 3.083, -8.233], [3.082, 12.305, -8.208], [3.082, 6.175, -8.209], [6.14, 3.084, -8.183], [6.147, 6.178, -8.171], [6.147, 12.303, -8.17], [3.104, 9.24, -8.125], [0.01, 9.24, -8.031], [3.075, 4.622, -7.137], [3.074, 1.543, -7.137], [6.151, 1.542, -7.106], [6.151, 4.625, -7.106], [3.088, 10.799, -7.076], [3.088, 7.679, -7.076], [-0.001, 7.67, -7.032], [-0.001, 10.81, -7.032], [1.542, 4.62, -6.007], [1.541, 1.542, -6.007], [4.608, 1.544, -6.005], [4.608, 4.618, -6.005], [1.551, 7.682, -5.973], [1.551, 10.794, -5.972], [4.613, 7.681, -5.966], [4.613, 10.795, -5.966], [1.543, 0.015, -4.9], [1.54, 3.081, -4.919], [1.543, 6.146, -4.9], [1.543, 9.237, -4.904], [4.614, 0.017, -4.898], [4.614, 3.08, -4.917], [4.614, 6.144, -4.898], [4.615, 9.238, -4.9], [3.079, 9.236, -3.81], [3.079, 0.0, -3.81], [3.079, 3.079, -3.81], [3.079, 6.157, -3.81], [6.157, 9.236, -3.81], [6.157, 0.0, -3.81], [6.157, 3.079, -3.81], [0.0, 6.157, -3.81], [3.079, 10.775, -2.721], [3.079, 1.539, -2.721], [3.079, 4.618, -2.721], [3.079, 7.696, -2.721], [6.157, 10.775, -2.721], [6.157, 1.539, -2.721], [6.157, 4.618, -2.721], [0.0, 7.696, -2.721], [4.618, 7.696, -1.633], [4.618, 10.775, -1.633], [4.618, 1.539, -1.633], [4.618, 4.618, -1.633], [1.539, 7.696, -1.633], [1.539, 10.775, -1.633], [1.539, 1.539, -1.633], [1.539, 4.618, -1.633], [4.618, 9.236, -0.544], [4.618, 0.0, -0.544], [4.618, 3.079, -0.544], [4.618, 6.157, -0.544], [1.539, 9.236, -0.544], [1.539, 0.0, -0.544], [1.539, 3.079, -0.544], [1.539, 6.157, -0.544], [0.0, 6.157, 0.544], [0.0, 9.236, 0.544], [0.0, 0.0, 0.544], [0.0, 3.079, 0.544], [3.079, 6.157, 0.544], [3.079, 9.236, 0.544], [3.079, 0.0, 0.544], [3.079, 3.079, 0.544], [0.0, 7.696, 1.633], [0.0, 10.775, 1.633], [0.0, 1.539, 1.633], [0.0, 4.618, 1.633], [3.079, 7.696, 1.633], [3.079, 10.775, 1.633], [3.079, 1.539, 1.633], [3.079, 4.618, 1.633], [1.539, 4.618, 2.721], [1.539, 7.696, 2.721], [1.539, 10.775, 2.721], [1.539, 1.539, 2.721], [4.618, 4.618, 2.721], [4.618, 7.696, 2.721], [4.618, 10.775, 2.721], [4.618, 1.539, 2.721], [1.539, 6.157, 3.81], [1.539, 9.236, 3.81], [1.539, 0.0, 3.81], [1.539, 3.079, 3.81], [4.618, 6.157, 3.81], [4.618, 9.236, 3.81], [4.618, 0.0, 3.81], [4.618, 3.079, 3.81], [3.085, 3.065, 4.899], [3.083, 6.156, 4.887], [3.083, 9.232, 4.887], [3.085, 0.009, 4.899], [6.153, 3.066, 4.905], [6.151, 6.156, 4.891], [6.151, 9.233, 4.89], [-0.004, 0.009, 4.905], [3.09, 10.783, 5.97], [3.079, 7.694, 5.976], [3.09, 4.605, 5.97], [6.145, 7.694, 5.981], [6.147, 10.782, 5.981], [6.146, 4.606, 5.981], [3.096, 1.537, 6.039], [6.154, 1.537, 6.053], [1.546, 10.76, 7.027], [1.546, 4.625, 7.027], [1.534, 7.693, 7.05], [4.607, 7.693, 7.066], [4.612, 10.782, 7.069], [4.611, 4.602, 7.069], [1.557, 1.535, 7.128], [4.619, 1.535, 7.162], [1.537, 9.226, 8.107], [1.536, 6.16, 8.105], [4.596, 6.145, 8.141], [4.596, 9.24, 8.141], [1.563, 12.274, 8.153], [1.562, 3.111, 8.153], [4.62, 12.275, 8.298], [4.619, 3.109, 8.298], [6.145, 5.964, 9.165], [6.145, 9.421, 9.167], [3.059, 6.002, 9.225], [3.06, 9.383, 9.226], [0.108, 11.929, 9.294], [0.108, 3.457, 9.296], [3.008, 11.884, 9.324], [3.007, 3.5, 9.326], [4.639, 1.535, 10.183], [1.486, 1.538, 10.924], [6.03, 7.689, 10.96], [3.123, 7.69, 11.283], [1.451, 5.242, 11.325], [1.452, 10.135, 11.327], [3.459, 11.948, 12.095], [3.461, 3.438, 12.096], [5.08, 5.679, 12.696], [5.08, 9.704, 12.694], [5.292, 1.534, 12.929], [0.834, 3.567, 13.47], [0.834, 11.815, 13.47], [0.976, 7.69, 13.422], [2.614, 1.534, 14.108], [2.641, 9.791, 14.056], [2.641, 5.59, 14.057], [4.479, 3.594, 14.808], [4.471, 7.69, 14.654], [4.479, 11.784, 14.807], [0.18, 1.532, 15.594], [0.184, 5.652, 15.453], [0.184, 9.727, 15.451], [1.972, 3.592, 16.229], [2.002, 7.69, 16.152], [1.972, 11.787, 16.229], [3.787, 1.533, 16.852], [3.82, 5.651, 16.797], [3.821, 9.73, 16.797], [5.591, 3.588, 17.566], [5.608, 7.69, 17.482], [5.591, 11.793, 17.566], [1.296, 5.636, 18.204], [1.296, 9.742, 18.204], [1.287, 1.532, 18.28], [3.14, 3.589, 18.936], [3.16, 7.689, 18.89], [3.14, 11.791, 18.936], [4.936, 5.632, 19.624], [4.935, 9.748, 19.623], [4.927, 1.533, 19.671], [0.593, 3.594, 20.291], [0.599, 7.691, 20.189], [0.594, 11.787, 20.289], [2.376, 5.631, 20.942], [2.377, 9.75, 20.941], [2.399, 1.533, 20.971], [4.314, 7.69, 21.627], [4.266, 11.76, 21.709], [4.264, 3.618, 21.71]]}, "structure_relaxed_in_r2scan": {"lattice_angstrom": [[6.157, 0.0, 0.0], [0.0, 12.314, 0.0], [-1.327, -1.549, 37.367]], "species": ["Ag", "Ag", "Ag", "Ag", "Ag", "Ag", "Ag", "Ag", "Ag", "Ag", "Ag", "Sc", "Ag", "Sc", "Sc", "Sc", "Si", "Si", "Si", "Si", "Si", "Si", "Si", "Si", "C", "C", "C", "C", "C", "C", "C", "C", "Si", "Si", "Si", "Si", "Si", "Si", "Si", "Si", "C", "C", "C", "C", "C", "C", "C", "C", "Si", "Si", "Si", "Si", "Si", "Si", "Si", "Si", "C", "C", "C", "C", "C", "C", "C", "C", "Si", "Si", "Si", "Si", "Si", "Si", "Si", "Si", "C", "C", "C", "C", "C", "C", "C", "C", "Si", "Si", "Si", "Si", "Si", "Si", "Si", "Si", "C", "C", "C", "C", "C", "C", "C", "C", "Si", "Si", "Si", "Si", "Si", "Si", "Si", "Si", "C", "C", "C", "C", "C", "C", "C", "C", "Si", "Si", "Si", "Si", "Si", "Si", "Si", "Si", "C", "C", "C", "C", "C", "C", "C", "C", "Si", "Si", "Si", "Si", "Si", "Si", "Si", "Si", "C", "C", "C", "C", "C", "C", "C", "C", "Si", "Si", "Si", "Si", "Si", "Si", "Si", "Si", "C", "C", "C", "C", "C", "C", "C", "C", "Si", "Si", "Si", "Si", "Si", "Si", "Si", "Si", "Sc", "Sc", "Ag", "Ag", "Sc", "Sc", "Ag", "Ag", "Ag", "Ag", "Ag", "Ag", "Ag", "Ag", "Ag", "Ag", "Ag", "Sc", "Sc", "Sc", "Ag", "Ag", "Ag", "Ag", "Ag", "Ag", "Ag", "Ag", "Ag", "Ag", "Ag", "Ag", "Sc", "Sc", "Sc", "Ag", "Ag", "Ag", "Ag", "Ag", "Ag", "Ag", "Ag", "Ag", "Ag", "Ag", "Ag", "Sc", "Sc", "Sc"], "cartesian_positions_angstrom": [[1.313, 3.084, -14.902], [1.281, 11.307, -14.754], [1.28, 7.174, -14.754], [2.993, 9.241, -14.547], [3.072, 1.058, -14.309], [3.071, 5.109, -14.308], [4.939, 3.084, -13.741], [4.862, 7.192, -13.664], [4.863, 11.288, -13.664], [0.554, 1.102, -12.857], [0.555, 5.064, -12.857], [0.416, 9.238, -12.498], [3.56, 9.238, -11.958], [2.864, 3.079, -11.883], [3.056, 12.243, -11.631], [3.058, 6.23, -11.628], [4.873, 4.591, -10.388], [4.872, 1.567, -10.388], [1.154, 4.649, -10.366], [1.154, 1.51, -10.366], [4.956, 7.821, -10.328], [4.955, 10.653, -10.327], [1.3, 10.655, -10.296], [1.299, 7.819, -10.297], [4.616, 6.194, -9.333], [4.616, 12.279, -9.331], [1.516, 3.079, -9.325], [1.532, 12.284, -9.305], [1.532, 6.189, -9.305], [4.627, 3.079, -9.255], [4.672, 9.236, -9.127], [1.543, 9.236, -9.11], [3.068, 3.08, -8.229], [3.08, 12.297, -8.212], [3.08, 6.176, -8.213], [6.152, 3.079, -8.166], [6.15, 6.176, -8.182], [6.15, 12.296, -8.181], [3.107, 9.236, -8.126], [0.021, 9.236, -8.042], [3.073, 4.623, -7.128], [3.073, 1.536, -7.128], [6.157, 1.53, -7.098], [6.157, 4.628, -7.098], [3.087, 10.793, -7.071], [3.087, 7.679, -7.071], [0.004, 7.668, -7.034], [0.004, 10.803, -7.034], [1.544, 4.622, -6.004], [1.544, 1.535, -6.005], [4.609, 1.539, -6.007], [4.609, 4.618, -6.007], [1.552, 7.68, -5.973], [1.552, 10.792, -5.974], [4.615, 7.68, -5.971], [4.615, 10.792, -5.972], [1.545, 0.011, -4.895], [1.541, 3.078, -4.916], [1.544, 6.147, -4.895], [1.544, 9.236, -4.902], [4.614, 0.012, -4.896], [4.615, 3.078, -4.916], [4.614, 6.145, -4.897], [4.616, 9.236, -4.9], [3.079, 9.236, -3.81], [3.079, 0.0, -3.81], [3.079, 3.079, -3.81], [3.079, 6.157, -3.81], [6.157, 9.236, -3.81], [6.157, 0.0, -3.81], [6.157, 3.079, -3.81], [0.0, 6.157, -3.81], [3.079, 10.775, -2.721], [3.079, 1.539, -2.721], [3.079, 4.618, -2.721], [3.079, 7.696, -2.721], [6.157, 10.775, -2.721], [6.157, 1.539, -2.721], [6.157, 4.618, -2.721], [0.0, 7.696, -2.721], [4.618, 7.696, -1.633], [4.618, 10.775, -1.633], [4.618, 1.539, -1.633], [4.618, 4.618, -1.633], [1.539, 7.696, -1.633], [1.539, 10.775, -1.633], [1.539, 1.539, -1.633], [1.539, 4.618, -1.633], [4.618, 9.236, -0.544], [4.618, 0.0, -0.544], [4.618, 3.079, -0.544], [4.618, 6.157, -0.544], [1.539, 9.236, -0.544], [1.539, 0.0, -0.544], [1.539, 3.079, -0.544], [1.539, 6.157, -0.544], [0.0, 6.157, 0.544], [0.0, 9.236, 0.544], [0.0, 0.0, 0.544], [0.0, 3.079, 0.544], [3.079, 6.157, 0.544], [3.079, 9.236, 0.544], [3.079, 0.0, 0.544], [3.079, 3.079, 0.544], [0.0, 7.696, 1.633], [0.0, 10.775, 1.633], [0.0, 1.539, 1.633], [0.0, 4.618, 1.633], [3.079, 7.696, 1.633], [3.079, 10.775, 1.633], [3.079, 1.539, 1.633], [3.079, 4.618, 1.633], [1.539, 4.618, 2.721], [1.539, 7.696, 2.721], [1.539, 10.775, 2.721], [1.539, 1.539, 2.721], [4.618, 4.618, 2.721], [4.618, 7.696, 2.721], [4.618, 10.775, 2.721], [4.618, 1.539, 2.721], [1.539, 6.157, 3.81], [1.539, 9.236, 3.81], [1.539, 0.0, 3.81], [1.539, 3.079, 3.81], [4.618, 6.157, 3.81], [4.618, 9.236, 3.81], [4.618, 0.0, 3.81], [4.618, 3.079, 3.81], [3.088, 3.069, 4.905], [3.087, 6.158, 4.894], [3.087, 9.234, 4.894], [3.088, 0.009, 4.905], [6.15, 3.07, 4.91], [6.148, 6.157, 4.897], [6.148, 9.236, 4.897], [-0.007, 0.008, 4.91], [3.097, 10.783, 5.967], [3.083, 7.696, 5.979], [3.097, 4.609, 5.967], [6.142, 7.696, 5.982], [6.14, 10.783, 5.979], [6.14, 4.609, 5.979], [3.1, 1.539, 6.034], [6.151, 1.539, 6.045], [1.549, 10.764, 7.017], [1.549, 4.628, 7.017], [1.535, 7.696, 7.051], [4.609, 7.696, 7.086], [4.61, 10.784, 7.093], [4.61, 4.607, 7.093], [1.556, 1.539, 7.126], [4.621, 1.539, 7.172], [1.538, 9.234, 8.088], [1.538, 6.158, 8.088], [4.597, 6.148, 8.159], [4.597, 9.244, 8.159], [1.563, 12.273, 8.121], [1.563, 3.119, 8.121], [4.62, 12.27, 8.325], [4.62, 3.122, 8.325], [6.162, 5.978, 9.183], [6.162, 9.413, 9.183], [3.047, 6.018, 9.245], [3.047, 9.373, 9.245], [0.158, 11.948, 9.331], [0.158, 3.444, 9.33], [2.953, 11.895, 9.355], [2.953, 3.496, 9.355], [4.63, 1.538, 10.109], [1.403, 1.538, 11.079], [6.015, 7.695, 10.961], [3.128, 7.695, 11.32], [1.453, 5.244, 11.33], [1.452, 10.145, 11.33], [3.436, 11.996, 12.089], [3.436, 3.392, 12.09], [5.061, 5.65, 12.687], [5.061, 9.736, 12.688], [5.257, 1.536, 12.932], [0.834, 3.568, 13.483], [0.834, 11.818, 13.484], [0.968, 7.692, 13.42], [2.597, 1.536, 14.142], [2.627, 9.796, 14.071], [2.627, 5.588, 14.072], [4.473, 3.583, 14.813], [4.459, 7.692, 14.64], [4.473, 11.801, 14.813], [0.165, 1.535, 15.587], [0.166, 5.653, 15.459], [0.166, 9.731, 15.459], [1.96, 3.593, 16.25], [1.984, 7.692, 16.171], [1.96, 11.79, 16.25], [3.783, 1.535, 16.858], [3.807, 5.654, 16.804], [3.807, 9.729, 16.803], [5.58, 3.597, 17.578], [5.59, 7.692, 17.489], [5.58, 11.786, 17.578], [1.285, 5.642, 18.236], [1.285, 9.741, 18.236], [1.285, 1.534, 18.284], [3.132, 3.597, 18.954], [3.138, 7.691, 18.916], [3.132, 11.785, 18.954], [4.921, 5.636, 19.646], [4.921, 9.746, 19.647], [4.917, 1.534, 19.688], [0.589, 3.592, 20.304], [0.587, 7.691, 20.215], [0.59, 11.79, 20.304], [2.365, 5.632, 20.975], [2.365, 9.75, 20.975], [2.401, 1.534, 20.977], [4.296, 7.691, 21.666], [4.269, 11.751, 21.729], [4.269, 3.632, 21.729]]}}, {"contact_face": "(101)", "contact_strains_percent": [5.8, -6.8], "area_angstrom2": 75.8, "formula": "C72Ag39Sc14Si79", "electron_barrier_eV": 0.31, "hole_barrier_eV": 1.91, "interface_energy_J_per_m2": 1.64, "rough_electron_barriers_at_the_semiconductors_upper_and_lower_faces_from_the_field_in_its_middle_eV": [0.38, 0.24], "k_mesh": [4, 2, 1], "largest_force_eV_per_angstrom": 0.05, "relaxation_settled": true, "thickest_mixed_layer_angstrom": 0.0, "contact_atoms": 53, "contact_atoms_over_3.6_angstrom_from_the_semiconductors": 34, "structure_from_the_learned_potential": {"lattice_angstrom": [[-6.157, 0.0, 0.0], [-3.079, -12.314, 0.0], [0.718, 6.022, 34.379]], "species": ["Ag", "Ag", "Ag", "Ag", "Ag", "Ag", "Ag", "Ag", "Ag", "Sc", "Sc", "Sc", "Ag", "Ag", "Ag", "Sc", "Si", "Si", "Si", "Si", "Si", "Si", "Si", "Si", "C", "C", "C", "C", "C", "C", "C", "C", "Si", "Si", "Si", "Si", "Si", "Si", "Si", "Si", "C", "C", "C", "C", "C", "C", "C", "C", "Si", "Si", "Si", "Si", "Si", "Si", "Si", "Si", "C", "C", "C", "C", "C", "C", "C", "C", "Si", "Si", "Si", "Si", "Si", "Si", "Si", "Si", "C", "C", "C", "C", "C", "C", "C", "C", "Si", "Si", "Si", "Si", "Si", "Si", "Si", "Si", "C", "C", "C", "C", "C", "C", "C", "C", "Si", "Si", "Si", "Si", "Si", "Si", "Si", "Si", "C", "C", "C", "C", "C", "C", "C", "C", "Si", "Si", "Si", "Si", "Si", "Si", "Si", "Si", "C", "C", "C", "C", "C", "C", "C", "C", "Si", "Si", "Si", "Si", "Si", "Si", "Si", "Si", "C", "C", "C", "C", "C", "C", "C", "C", "Si", "Si", "Si", "Si", "Si", "Si", "Si", "Si", "C", "C", "C", "C", "C", "C", "C", "C", "Si", "Si", "Si", "Si", "Si", "Si", "Si", "Sc", "Sc", "Sc", "Ag", "Sc", "Ag", "Ag", "Ag", "Ag", "Ag", "Ag", "Ag", "Ag", "Ag", "Ag", "Ag", "Sc", "Sc", "Sc", "Ag", "Ag", "Ag", "Ag", "Ag", "Ag", "Ag", "Ag", "Ag", "Ag", "Ag", "Ag", "Sc", "Sc", "Sc", "Ag", "Ag", "Ag"], "cartesian_positions_angstrom": [[-6.977, -7.145, -15.016], [-3.896, -11.305, -14.931], [-3.935, -3.084, -14.785], [-4.587, -0.279, -14.316], [-1.526, -4.347, -14.239], [-4.466, -8.411, -14.376], [-8.131, -9.468, -13.901], [-5.201, -5.368, -13.505], [-2.187, -1.318, -13.179], [-5.899, -10.806, -12.894], [-5.896, -2.675, -12.555], [-2.789, -6.515, -12.539], [-6.232, -7.844, -12.417], [-3.096, -11.882, -12.213], [-3.128, -3.741, -11.995], [-3.102, -9.233, -11.383], [-1.32, -1.581, -10.392], [-7.37, -10.88, -10.376], [-1.284, -4.551, -10.349], [-4.916, -4.552, -10.343], [-4.81, -1.592, -10.341], [-4.854, -7.583, -10.351], [-4.912, -10.875, -10.326], [-7.442, -7.602, -10.305], [-7.703, -9.247, -9.344], [-4.599, -9.23, -9.334], [-4.65, -6.085, -9.258], [-4.59, -0.048, -9.255], [-1.542, -0.064, -9.255], [-1.542, -3.062, -9.223], [-7.678, -6.087, -9.249], [-4.644, -3.078, -9.192], [-3.085, -6.118, -8.205], [-6.152, -9.24, -8.21], [-3.074, -9.234, -8.207], [-6.149, -0.004, -8.18], [-3.086, -3.079, -8.16], [-3.069, -0.057, -8.152], [-6.162, -6.118, -8.131], [-6.173, -3.059, -8.107], [-3.078, -7.687, -7.133], [-6.151, -10.78, -7.115], [-3.074, -10.764, -7.115], [-6.158, -7.702, -7.108], [-3.083, -4.617, -7.076], [-6.159, -1.514, -7.055], [-3.079, -1.558, -7.051], [-6.166, -4.604, -7.038], [-7.701, -7.697, -6.006], [-4.613, -7.698, -6.007], [-7.692, -10.77, -6.004], [-4.615, -10.77, -6.004], [-4.616, -4.615, -5.975], [-4.618, -1.536, -5.971], [-1.54, -1.535, -5.97], [-1.551, -4.617, -5.972], [-7.698, -9.234, -4.914], [-1.542, -6.164, -4.904], [-1.541, -3.077, -4.892], [-4.616, -9.233, -4.913], [-4.617, -6.164, -4.906], [-4.618, -3.077, -4.892], [-4.617, 0.011, -4.903], [-1.54, 0.011, -4.903], [-6.157, -12.314, -3.81], [-6.157, -9.236, -3.81], [-6.157, -6.157, -3.81], [-3.079, -12.314, -3.81], [-3.079, -9.236, -3.81], [-3.079, -6.157, -3.81], [-3.079, -3.079, -3.81], [-6.157, -3.079, -3.81], [-6.157, -10.775, -2.721], [-6.157, -7.696, -2.721], [-6.157, -4.618, -2.721], [-3.079, -10.775, -2.721], [-3.079, -7.696, -2.721], [-3.079, -4.618, -2.721], [-3.079, -1.539, -2.721], [-6.157, -1.539, -2.721], [-1.539, -1.539, -1.633], [-4.618, -10.775, -1.633], [-4.618, -7.696, -1.633], [-4.618, -1.539, -1.633], [-7.696, -10.775, -1.633], [-7.696, -7.696, -1.633], [-1.539, -4.618, -1.633], [-4.618, -4.618, -1.633], [-1.539, 0.0, -0.544], [-4.618, -9.236, -0.544], [-4.618, -6.157, -0.544], [-4.618, 0.0, -0.544], [-7.696, -9.236, -0.544], [-1.539, -6.157, -0.544], [-1.539, -3.079, -0.544], [-4.618, -3.079, -0.544], [-6.157, -3.079, 0.544], [-3.079, -12.314, 0.544], [-3.079, -9.236, 0.544], [-3.079, -3.079, 0.544], [-6.157, -12.314, 0.544], [-6.157, -9.236, 0.544], [-6.157, -6.157, 0.544], [-3.079, -6.157, 0.544], [-6.157, -1.539, 1.633], [-3.079, -10.775, 1.633], [-3.079, -7.696, 1.633], [-3.079, -1.539, 1.633], [-6.157, -10.775, 1.633], [-6.157, -7.696, 1.633], [-6.157, -4.618, 1.633], [-3.079, -4.618, 1.633], [-4.618, -4.618, 2.721], [-4.618, -1.539, 2.721], [-7.696, -10.775, 2.721], [-1.539, -4.618, 2.721], [-1.539, -1.539, 2.721], [-4.618, -10.775, 2.721], [-4.618, -7.696, 2.721], [-7.696, -7.696, 2.721], [-4.618, -3.079, 3.81], [-7.696, -12.314, 3.81], [-7.696, -9.236, 3.81], [-1.539, -3.079, 3.81], [-4.618, -12.314, 3.81], [-4.618, -9.236, 3.81], [-4.618, -6.157, 3.81], [-1.539, -6.157, 3.81], [-3.08, -6.147, 4.892], [-3.079, -3.082, 4.901], [-6.154, -12.324, 4.904], [-6.157, -6.145, 4.894], [-6.157, -3.081, 4.895], [-3.079, -12.322, 4.906], [-3.08, -9.244, 4.896], [-6.155, -9.242, 4.893], [-3.084, -7.702, 5.97], [-3.077, -1.54, 5.992], [-6.159, -4.612, 5.989], [-3.084, -4.624, 5.989], [-6.156, -7.702, 5.971], [-6.155, -1.544, 5.991], [-6.147, -10.773, 6.014], [-3.079, -10.776, 6.023], [-7.7, -7.689, 7.034], [-4.62, -7.688, 7.043], [-1.528, -1.586, 7.09], [-4.623, -1.587, 7.089], [-1.539, -4.588, 7.087], [-4.627, -4.591, 7.092], [-7.684, -10.785, 7.09], [-4.618, -10.777, 7.113], [-1.547, -6.154, 8.12], [-4.643, -6.158, 8.143], [-1.538, -3.09, 8.179], [-4.614, -3.094, 8.18], [-4.602, -0.01, 8.178], [-7.691, -9.229, 8.169], [-1.544, -0.013, 8.182], [-4.615, -9.207, 8.212], [-3.1, -6.261, 9.186], [-6.148, -0.355, 9.193], [-3.075, -2.888, 9.211], [-3.077, -0.434, 9.242], [-6.163, -8.798, 9.24], [-6.179, -6.375, 9.226], [-3.062, -8.838, 9.23], [-6.152, -3.149, 9.736], [-7.665, -10.766, 10.254], [-4.63, -10.844, 10.33], [-2.96, -4.596, 11.213], [-2.003, -7.379, 11.323], [-6.033, -5.473, 11.63], [-5.939, -0.673, 11.644], [-3.192, -1.518, 11.724], [-5.808, -8.796, 11.913], [-3.252, -9.793, 12.566], [-0.934, -2.979, 12.761], [-7.036, -11.164, 13.056], [-4.076, -6.908, 13.153], [-4.498, -3.948, 13.476], [-4.576, -12.236, 13.667], [-7.625, -8.144, 13.975], [-1.971, -5.248, 14.222], [-5.176, -9.374, 14.633], [-5.132, -1.188, 14.321], [-5.768, -6.454, 15.265], [-8.792, -10.577, 15.278], [-2.605, -2.335, 14.96], [-6.28, -3.53, 15.688], [-3.279, -7.605, 15.989], [-6.33, -11.792, 15.872], [-7.012, -8.749, 16.778], [-0.789, -0.554, 16.524], [-3.834, -4.676, 16.368], [-7.588, -5.819, 17.272], [-4.537, -9.977, 17.383], [-4.486, -1.746, 17.181], [-1.975, -2.937, 17.782], [-5.058, -7.027, 18.1], [-8.134, -11.142, 18.044], [-5.58, -4.141, 18.517], [-2.701, -8.305, 18.913], [-2.611, -0.075, 18.742]]}, "structure_relaxed_in_r2scan": {"lattice_angstrom": [[-6.157, 0.0, 0.0], [-3.079, -12.314, 0.0], [0.675, 6.021, 34.344]], "species": ["Ag", "Ag", "Ag", "Ag", "Ag", "Ag", "Ag", "Ag", "Ag", "Sc", "Sc", "Sc", "Ag", "Ag", "Ag", "Sc", "Si", "Si", "Si", "Si", "Si", "Si", "Si", "Si", "C", "C", "C", "C", "C", "C", "C", "C", "Si", "Si", "Si", "Si", "Si", "Si", "Si", "Si", "C", "C", "C", "C", "C", "C", "C", "C", "Si", "Si", "Si", "Si", "Si", "Si", "Si", "Si", "C", "C", "C", "C", "C", "C", "C", "C", "Si", "Si", "Si", "Si", "Si", "Si", "Si", "Si", "C", "C", "C", "C", "C", "C", "C", "C", "Si", "Si", "Si", "Si", "Si", "Si", "Si", "Si", "C", "C", "C", "C", "C", "C", "C", "C", "Si", "Si", "Si", "Si", "Si", "Si", "Si", "Si", "C", "C", "C", "C", "C", "C", "C", "C", "Si", "Si", "Si", "Si", "Si", "Si", "Si", "Si", "C", "C", "C", "C", "C", "C", "C", "C", "Si", "Si", "Si", "Si", "Si", "Si", "Si", "Si", "C", "C", "C", "C", "C", "C", "C", "C", "Si", "Si", "Si", "Si", "Si", "Si", "Si", "Si", "C", "C", "C", "C", "C", "C", "C", "C", "Si", "Si", "Si", "Si", "Si", "Si", "Si", "Sc", "Sc", "Sc", "Ag", "Sc", "Ag", "Ag", "Ag", "Ag", "Ag", "Ag", "Ag", "Ag", "Ag", "Ag", "Ag", "Sc", "Sc", "Sc", "Ag", "Ag", "Ag", "Ag", "Ag", "Ag", "Ag", "Ag", "Ag", "Ag", "Ag", "Ag", "Sc", "Sc", "Sc", "Ag", "Ag", "Ag"], "cartesian_positions_angstrom": [[-6.92, -7.184, -15.018], [-3.836, -11.324, -14.95], [-3.92, -3.114, -14.766], [-4.563, -0.327, -14.284], [-1.469, -4.374, -14.24], [-4.425, -8.494, -14.347], [-8.085, -9.499, -13.836], [-5.16, -5.46, -13.551], [-2.19, -1.419, -13.114], [-5.848, -10.904, -12.908], [-5.886, -2.774, -12.462], [-2.684, -6.629, -12.73], [-6.179, -7.927, -12.39], [-3.121, -11.908, -12.228], [-3.137, -3.963, -12.049], [-3.127, -9.249, -11.346], [-1.344, -1.585, -10.409], [-7.392, -10.896, -10.393], [-1.3, -4.554, -10.373], [-4.89, -4.546, -10.337], [-4.776, -1.584, -10.351], [-4.832, -7.558, -10.354], [-4.912, -10.888, -10.334], [-7.479, -7.577, -10.329], [-7.706, -9.245, -9.367], [-4.592, -9.233, -9.348], [-4.653, -6.088, -9.242], [-4.6, -0.04, -9.252], [-1.546, -0.058, -9.254], [-1.55, -3.067, -9.232], [-7.671, -6.091, -9.237], [-4.646, -3.07, -9.186], [-3.081, -6.116, -8.199], [-6.153, -9.24, -8.227], [-3.071, -9.237, -8.204], [-6.154, 0.001, -8.186], [-3.088, -3.083, -8.168], [-3.074, -0.059, -8.156], [-6.163, -6.116, -8.121], [-6.178, -3.056, -8.123], [-3.076, -7.689, -7.127], [-6.152, -10.776, -7.118], [-3.075, -10.764, -7.106], [-6.158, -7.708, -7.106], [-3.083, -4.616, -7.068], [-6.163, -1.514, -7.057], [-3.082, -1.558, -7.052], [-6.168, -4.6, -7.034], [-7.7, -7.699, -6.005], [-4.613, -7.7, -6.007], [-7.691, -10.771, -6.005], [-4.617, -10.769, -6.004], [-4.617, -4.611, -5.976], [-4.621, -1.538, -5.978], [-1.543, -1.535, -5.975], [-1.551, -4.615, -5.972], [-7.697, -9.235, -4.91], [-1.542, -6.165, -4.902], [-1.541, -3.075, -4.889], [-4.616, -9.234, -4.91], [-4.617, -6.164, -4.906], [-4.618, -3.076, -4.89], [-4.616, 0.009, -4.903], [-1.541, 0.01, -4.902], [-6.157, -12.314, -3.81], [-6.157, -9.236, -3.81], [-6.157, -6.157, -3.81], [-3.079, -12.314, -3.81], [-3.079, -9.236, -3.81], [-3.079, -6.157, -3.81], [-3.079, -3.079, -3.81], [-6.157, -3.079, -3.81], [-6.157, -10.775, -2.721], [-6.157, -7.696, -2.721], [-6.157, -4.618, -2.721], [-3.079, -10.775, -2.721], [-3.079, -7.696, -2.721], [-3.079, -4.618, -2.721], [-3.079, -1.539, -2.721], [-6.157, -1.539, -2.721], [-1.539, -1.539, -1.633], [-4.618, -10.775, -1.633], [-4.618, -7.696, -1.633], [-4.618, -1.539, -1.633], [-7.696, -10.775, -1.633], [-7.696, -7.696, -1.633], [-1.539, -4.618, -1.633], [-4.618, -4.618, -1.633], [-1.539, 0.0, -0.544], [-4.618, -9.236, -0.544], [-4.618, -6.157, -0.544], [-4.618, 0.0, -0.544], [-7.696, -9.236, -0.544], [-1.539, -6.157, -0.544], [-1.539, -3.079, -0.544], [-4.618, -3.079, -0.544], [-6.157, -3.079, 0.544], [-3.079, -12.314, 0.544], [-3.079, -9.236, 0.544], [-3.079, -3.079, 0.544], [-6.157, -12.314, 0.544], [-6.157, -9.236, 0.544], [-6.157, -6.157, 0.544], [-3.079, -6.157, 0.544], [-6.157, -1.539, 1.633], [-3.079, -10.775, 1.633], [-3.079, -7.696, 1.633], [-3.079, -1.539, 1.633], [-6.157, -10.775, 1.633], [-6.157, -7.696, 1.633], [-6.157, -4.618, 1.633], [-3.079, -4.618, 1.633], [-4.618, -4.618, 2.721], [-4.618, -1.539, 2.721], [-7.696, -10.775, 2.721], [-1.539, -4.618, 2.721], [-1.539, -1.539, 2.721], [-4.618, -10.775, 2.721], [-4.618, -7.696, 2.721], [-7.696, -7.696, 2.721], [-4.618, -3.079, 3.81], [-7.696, -12.314, 3.81], [-7.696, -9.236, 3.81], [-1.539, -3.079, 3.81], [-4.618, -12.314, 3.81], [-4.618, -9.236, 3.81], [-4.618, -6.157, 3.81], [-1.539, -6.157, 3.81], [-3.081, -6.142, 4.899], [-3.08, -3.082, 4.903], [-6.154, -12.321, 4.908], [-6.155, -6.14, 4.9], [-6.156, -3.08, 4.898], [-3.08, -12.318, 4.908], [-3.08, -9.238, 4.898], [-6.154, -9.236, 4.896], [-3.083, -7.702, 5.974], [-3.077, -1.539, 5.989], [-6.157, -4.606, 5.993], [-3.086, -4.617, 5.992], [-6.151, -7.699, 5.977], [-6.154, -1.541, 5.984], [-6.145, -10.765, 6.011], [-3.079, -10.768, 6.022], [-7.697, -7.677, 7.043], [-4.615, -7.675, 7.06], [-1.528, -1.591, 7.083], [-4.623, -1.592, 7.087], [-1.54, -4.578, 7.092], [-4.628, -4.58, 7.107], [-7.683, -10.771, 7.088], [-4.617, -10.764, 7.12], [-1.549, -6.143, 8.114], [-4.63, -6.151, 8.155], [-1.541, -3.08, 8.182], [-4.622, -3.082, 8.194], [-4.6, -0.004, 8.17], [-7.684, -9.224, 8.177], [-1.541, -0.011, 8.172], [-4.61, -9.194, 8.246], [-3.088, -6.242, 9.212], [-6.148, -0.398, 9.161], [-3.077, -2.903, 9.248], [-3.072, -0.454, 9.206], [-6.176, -8.755, 9.267], [-6.185, -6.327, 9.247], [-3.038, -8.817, 9.261], [-6.176, -3.16, 9.767], [-7.665, -10.812, 10.186], [-4.63, -10.884, 10.283], [-2.958, -4.58, 11.212], [-2.038, -7.393, 11.339], [-6.097, -5.479, 11.69], [-5.937, -0.7, 11.622], [-3.207, -1.553, 11.724], [-5.856, -8.854, 11.885], [-3.269, -9.748, 12.479], [-0.933, -2.976, 12.778], [-7.096, -11.187, 13.018], [-4.099, -6.938, 13.127], [-4.495, -3.995, 13.482], [-4.607, -12.256, 13.588], [-7.654, -8.182, 13.983], [-1.99, -5.288, 14.239], [-5.176, -9.363, 14.604], [-5.166, -1.207, 14.322], [-5.769, -6.497, 15.256], [-8.797, -10.591, 15.224], [-2.597, -2.343, 14.968], [-6.294, -3.557, 15.668], [-3.294, -7.632, 15.994], [-6.329, -11.803, 15.828], [-7.015, -8.775, 16.766], [-0.798, -0.58, 16.488], [-3.858, -4.71, 16.374], [-7.595, -5.848, 17.24], [-4.55, -9.994, 17.357], [-4.492, -1.781, 17.161], [-1.981, -2.975, 17.772], [-5.081, -7.028, 18.093], [-8.138, -11.186, 17.986], [-5.592, -4.153, 18.51], [-2.709, -8.329, 18.913], [-2.6, -0.113, 18.687]]}}, {"contact_face": "(001)", "contact_strains_percent": [4.3, 4.2], "area_angstrom2": 47.4, "formula": "C45Ag28Sc7Si50", "electron_barrier_eV": 0.53, "hole_barrier_eV": 1.69, "interface_energy_J_per_m2": 1.63, "k_mesh": [4, 4, 1], "largest_force_eV_per_angstrom": 0.041, "relaxation_settled": true, "thickest_mixed_layer_angstrom": 0.0, "contact_atoms": 35, "contact_atoms_over_3.6_angstrom_from_the_semiconductors": 25, "structure_from_the_learned_potential": {"lattice_angstrom": [[-6.157, -3.079, 0.0], [3.079, -6.157, 0.0], [-0.011, 3.056, 35.44]], "species": ["Sc", "Ag", "Ag", "Ag", "Ag", "Sc", "Ag", "Ag", "Ag", "Ag", "Si", "Si", "Si", "Si", "Si", "C", "C", "C", "C", "C", "Si", "Si", "Si", "Si", "Si", "C", "C", "C", "C", "C", "Si", "Si", "Si", "Si", "Si", "C", "C", "C", "C", "C", "Si", "Si", "Si", "Si", "Si", "C", "C", "C", "C", "C", "Si", "Si", "Si", "Si", "Si", "C", "C", "C", "C", "C", "Si", "Si", "Si", "Si", "Si", "C", "C", "C", "C", "C", "Si", "Si", "Si", "Si", "Si", "C", "C", "C", "C", "C", "Si", "Si", "Si", "Si", "Si", "C", "C", "C", "C", "C", "Si", "Si", "Si", "Si", "Si", "C", "C", "C", "C", "C", "Si", "Si", "Si", "Si", "Si", "Ag", "Ag", "Ag", "Ag", "Sc", "Ag", "Ag", "Ag", "Ag", "Sc", "Ag", "Ag", "Ag", "Ag", "Sc", "Ag", "Ag", "Ag", "Ag", "Sc", "Ag", "Ag", "Ag", "Ag", "Sc"], "cartesian_positions_angstrom": [[-1.536, -6.144, -14.404], [1.48, -6.103, -14.396], [-4.561, -6.178, -14.395], [-1.583, -3.126, -14.378], [-4.565, -3.003, -14.382], [0.001, -1.516, -12.636], [0.041, -4.656, -12.378], [-3.116, -7.624, -12.38], [-3.062, -1.548, -12.331], [-3.095, -4.582, -12.331], [-1.614, -7.697, -10.379], [-1.463, -4.607, -10.379], [1.538, -4.612, -10.336], [-4.742, -4.61, -10.335], [-1.414, -1.536, -10.335], [-1.541, -6.152, -9.292], [-1.535, -3.087, -9.262], [-4.624, -3.06, -9.262], [-4.616, -6.15, -9.247], [1.535, -6.154, -9.247], [-3.079, -3.074, -8.182], [-3.076, -6.144, -8.179], [-0.004, -6.16, -8.179], [0.001, -3.082, -8.16], [-3.081, -9.222, -8.16], [-3.078, -4.609, -7.089], [-3.08, -1.538, -7.09], [-0.005, -4.623, -7.083], [-3.076, -7.682, -7.083], [-0.0, -1.534, -7.082], [-4.617, -4.616, -5.99], [-1.541, -4.616, -5.989], [1.539, -4.616, -5.99], [-1.541, -1.537, -5.991], [-1.538, -7.693, -5.99], [-1.54, -3.076, -4.902], [1.539, -6.156, -4.902], [1.539, -3.077, -4.902], [-4.618, -3.076, -4.902], [-1.54, -6.155, -4.901], [0.0, -6.157, -3.81], [0.0, -3.079, -3.81], [3.079, -6.157, -3.81], [-3.079, -6.157, -3.81], [-3.079, -3.079, -3.81], [0.0, -4.618, -2.721], [0.0, -1.539, -2.721], [-3.079, -7.696, -2.721], [-3.079, -4.618, -2.721], [0.0, -7.696, -2.721], [-1.539, -1.539, -1.633], [1.539, -4.618, -1.633], [-4.618, -4.618, -1.633], [-1.539, -7.696, -1.633], [-1.539, -4.618, -1.633], [1.539, -6.157, -0.544], [-4.618, -6.157, -0.544], [-4.618, -3.079, -0.544], [-1.539, -6.157, -0.544], [-1.539, -3.079, -0.544], [0.0, -3.079, 0.544], [0.0, 0.0, 0.544], [-3.079, -6.157, 0.544], [-3.079, -3.079, 0.544], [0.0, -6.157, 0.544], [0.0, -1.539, 1.633], [-3.079, -7.696, 1.633], [-3.079, -4.618, 1.633], [-3.079, -1.539, 1.633], [0.0, -4.618, 1.633], [1.539, -4.618, 2.721], [-4.618, -4.618, 2.721], [-1.539, -7.696, 2.721], [-1.539, -4.618, 2.721], [-1.539, -1.539, 2.721], [1.539, -3.079, 3.81], [-4.618, -3.079, 3.81], [-1.539, -6.157, 3.81], [-1.539, -3.079, 3.81], [1.539, -6.157, 3.81], [3.079, -6.16, 4.898], [-3.078, -6.157, 4.898], [-3.078, -3.082, 4.898], [0.0, -6.158, 4.898], [0.0, -3.079, 4.898], [-3.079, -7.698, 5.989], [-0.01, -4.616, 5.991], [-3.068, -1.545, 5.99], [-3.082, -4.619, 5.998], [0.003, -1.543, 5.997], [-1.53, -7.698, 7.069], [1.531, -4.623, 7.07], [-1.531, -1.547, 7.088], [-1.547, -4.617, 7.089], [-4.618, -4.621, 7.091], [1.541, -6.163, 8.157], [-1.541, -6.158, 8.158], [1.526, -3.086, 8.171], [-4.605, -3.077, 8.172], [-1.539, -3.082, 8.203], [-3.075, -9.119, 9.244], [-3.081, -6.286, 9.244], [0.001, -6.171, 9.246], [-3.084, -3.004, 9.288], [0.007, -3.156, 9.289], [-3.107, -4.642, 11.241], [0.014, -1.528, 11.242], [-0.058, -4.669, 11.287], [0.046, -7.668, 11.295], [-3.094, -7.703, 11.549], [-4.568, -3.132, 13.293], [1.467, -3.035, 13.295], [-1.511, -6.108, 13.308], [1.497, -6.227, 13.312], [-1.545, -3.091, 13.317], [-0.016, -1.518, 15.251], [0.022, -4.612, 15.249], [-3.078, -4.655, 15.25], [-0.04, -7.719, 15.249], [-3.086, -7.706, 15.226], [-1.545, -6.157, 17.173], [-4.618, -3.089, 17.178], [1.528, -6.174, 17.174], [1.523, -3.082, 17.179], [-1.547, -3.088, 17.177], [-0.022, -1.515, 19.102], [0.02, -4.618, 19.101], [-3.073, -4.657, 19.104], [-0.037, -7.71, 19.103], [-3.086, -7.706, 19.128]]}, "structure_relaxed_in_r2scan": {"lattice_angstrom": [[-6.157, -3.079, 0.0], [3.079, -6.157, 0.0], [-0.007, 3.062, 35.333]], "species": ["Sc", "Ag", "Ag", "Ag", "Ag", "Sc", "Ag", "Ag", "Ag", "Ag", "Si", "Si", "Si", "Si", "Si", "C", "C", "C", "C", "C", "Si", "Si", "Si", "Si", "Si", "C", "C", "C", "C", "C", "Si", "Si", "Si", "Si", "Si", "C", "C", "C", "C", "C", "Si", "Si", "Si", "Si", "Si", "C", "C", "C", "C", "C", "Si", "Si", "Si", "Si", "Si", "C", "C", "C", "C", "C", "Si", "Si", "Si", "Si", "Si", "C", "C", "C", "C", "C", "Si", "Si", "Si", "Si", "Si", "C", "C", "C", "C", "C", "Si", "Si", "Si", "Si", "Si", "C", "C", "C", "C", "C", "Si", "Si", "Si", "Si", "Si", "C", "C", "C", "C", "C", "Si", "Si", "Si", "Si", "Si", "Ag", "Ag", "Ag", "Ag", "Sc", "Ag", "Ag", "Ag", "Ag", "Sc", "Ag", "Ag", "Ag", "Ag", "Sc", "Ag", "Ag", "Ag", "Ag", "Sc", "Ag", "Ag", "Ag", "Ag", "Sc"], "cartesian_positions_angstrom": [[-1.539, -6.147, -14.384], [1.474, -6.099, -14.361], [-4.552, -6.195, -14.36], [-1.605, -3.139, -14.358], [-4.55, -2.997, -14.359], [0.001, -1.528, -12.629], [0.013, -4.605, -12.377], [-3.091, -7.691, -12.377], [-3.026, -1.508, -12.33], [-3.131, -4.634, -12.33], [-1.603, -7.706, -10.381], [-1.476, -4.602, -10.381], [1.54, -4.614, -10.339], [-4.758, -4.612, -10.325], [-1.4, -1.538, -10.325], [-1.54, -6.154, -9.298], [-1.534, -3.087, -9.259], [-4.623, -3.064, -9.258], [-4.617, -6.153, -9.244], [1.538, -6.154, -9.244], [-3.078, -3.076, -8.18], [-3.076, -6.145, -8.18], [-0.003, -6.163, -8.18], [0.002, -3.086, -8.158], [-3.081, -9.222, -8.158], [-3.077, -4.612, -7.083], [-3.08, -1.54, -7.084], [-0.004, -4.626, -7.078], [-3.075, -7.683, -7.078], [-0.0, -1.536, -7.076], [-4.616, -4.616, -5.989], [-1.541, -4.617, -5.988], [1.539, -4.616, -5.989], [-1.541, -1.537, -5.989], [-1.537, -7.694, -5.989], [-1.54, -3.078, -4.899], [1.54, -6.155, -4.899], [1.539, -3.077, -4.899], [-4.618, -3.076, -4.899], [-1.539, -6.156, -4.898], [0.0, -6.157, -3.81], [0.0, -3.079, -3.81], [3.079, -6.157, -3.81], [-3.079, -6.157, -3.81], [-3.079, -3.079, -3.81], [0.0, -4.618, -2.721], [0.0, -1.539, -2.721], [-3.079, -7.696, -2.721], [-3.079, -4.618, -2.721], [0.0, -7.696, -2.721], [-1.539, -1.539, -1.633], [1.539, -4.618, -1.633], [-4.618, -4.618, -1.633], [-1.539, -7.696, -1.633], [-1.539, -4.618, -1.633], [1.539, -6.157, -0.544], [-4.618, -6.157, -0.544], [-4.618, -3.079, -0.544], [-1.539, -6.157, -0.544], [-1.539, -3.079, -0.544], [0.0, -3.079, 0.544], [0.0, 0.0, 0.544], [-3.079, -6.157, 0.544], [-3.079, -3.079, 0.544], [0.0, -6.157, 0.544], [0.0, -1.539, 1.633], [-3.079, -7.696, 1.633], [-3.079, -4.618, 1.633], [-3.079, -1.539, 1.633], [0.0, -4.618, 1.633], [1.539, -4.618, 2.721], [-4.618, -4.618, 2.721], [-1.539, -7.696, 2.721], [-1.539, -4.618, 2.721], [-1.539, -1.539, 2.721], [1.539, -3.079, 3.81], [-4.618, -3.079, 3.81], [-1.539, -6.157, 3.81], [-1.539, -3.079, 3.81], [1.539, -6.157, 3.81], [3.078, -6.159, 4.902], [-3.078, -6.156, 4.902], [-3.078, -3.081, 4.901], [-0.0, -6.158, 4.901], [-0.001, -3.078, 4.901], [-3.079, -7.697, 5.99], [-0.011, -4.615, 5.991], [-3.068, -1.544, 5.991], [-3.083, -4.617, 5.996], [0.004, -1.541, 5.996], [-1.529, -7.695, 7.073], [1.528, -4.621, 7.073], [-1.53, -1.543, 7.094], [-1.549, -4.617, 7.094], [-4.618, -4.619, 7.095], [1.539, -6.16, 8.159], [-1.54, -6.157, 8.16], [1.528, -3.086, 8.174], [-4.608, -3.074, 8.174], [-1.54, -3.08, 8.213], [-3.078, -9.098, 9.242], [-3.081, -6.298, 9.243], [-0.001, -6.158, 9.256], [-3.092, -3.016, 9.297], [0.012, -3.144, 9.297], [-3.057, -4.671, 11.251], [-0.028, -1.492, 11.251], [-0.002, -4.633, 11.298], [-0.006, -7.688, 11.299], [-3.084, -7.699, 11.552], [-4.554, -3.15, 13.29], [1.463, -3.016, 13.291], [-1.496, -6.097, 13.291], [1.486, -6.227, 13.291], [-1.545, -3.084, 13.319], [-0.016, -1.514, 15.242], [0.025, -4.613, 15.233], [-3.076, -4.655, 15.242], [-0.038, -7.712, 15.233], [-3.084, -7.702, 15.21], [-1.547, -6.157, 17.139], [-4.618, -3.085, 17.14], [1.533, -6.17, 17.139], [1.526, -3.085, 17.14], [-1.546, -3.085, 17.138], [-0.018, -1.514, 19.042], [0.025, -4.614, 19.033], [-3.074, -4.656, 19.043], [-0.038, -7.713, 19.034], [-3.085, -7.703, 19.064]]}}], "notes_on_the_results": {"notes": ["the search could add or remove atoms at the chemical potentials given, as if from a reservoir, and the interface energy includes what that gained; had the two crystals been their only source, with pure elements left over, the same cells would give 2.04 J/m², or less if those elements reacted in turn"]}, "run_times": ["structure search with the learned potential PET-MAD, 5 runs (112 to 218 atoms): 764 to 1,403 s each on 16 vCPUs (AMD EPYC).", "r²SCAN relaxation in our DFT code, 4 runs (130 to 218 atoms): 74 to 279 s each on 16 vCPUs (AMD EPYC, Intel Xeon).", "r²SCAN single point in our DFT code (140 atoms): 270 s on 16 vCPUs (AMD EPYC).", "r²SCAN single point in our DFT code, 3 runs (130 to 218 atoms): 85 to 256 s each on 16 vCPUs (AMD EPYC, Intel Xeon)."]}